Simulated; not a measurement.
{"formula": "La3Se2S", "space_group": "P-3m1", "property": "electric field gradients and quadrupole couplings", "method": {"name": "r²SCAN+rVV10", "program": "dft", "known_error": "In our tests on 74 crystals, 83 quadrupole couplings of various elements lay typically 10% from the measured ones, and within 25% four times in five, though small ones can be far off."}, "notes": ["The gradients are for atoms at rest. Vzz is the tensor's principal value of largest size. A coupling is the size of eQVzz/h, for the isotope's tabulated quadrupole moment Q (Stone, IAEA, INDC(NDS)-0833, 2021). A site's number counts its element's sites in the structure's order."], "caution": "Some of these results are doubtful; see the notes after them.", "structure": {"cell": {"a": 4.251, "c": 10.393}, "sites": [["La", "1a", 0, 0, 0], ["La", "2d", "1/3", "2/3", 0.3446], ["Se", "2d", "1/3", "2/3", 0.829], ["S", "1b", 0, 0, 0.5]], "relaxed_in": "r²SCAN+rVV10", "starting_structure": "a calculated one from the Open Quantum Materials Database"}, "values": {"sites": {"La1": {"Vzz_1e21_V_per_m2": -0.78, "asymmetry": 0.0, "Vzz_axis": "along c", "isotope": "139La", "quadrupole_coupling_size_MHz": 3.89, "highest_NQR_line_MHz": 0.834}, "La2": {"Vzz_1e21_V_per_m2": 0.82, "asymmetry": 0.0, "Vzz_axis": "along c", "isotope": "139La", "quadrupole_coupling_size_MHz": 4.09, "highest_NQR_line_MHz": 0.876}, "Se": {"Vzz_1e21_V_per_m2": 0.25, "asymmetry": 0.0}, "S": {"Vzz_1e21_V_per_m2": -0.26, "asymmetry": 0.0, "isotope": "33S", "quadrupole_coupling_size_MHz": 0.441, "highest_NQR_line_MHz": 0.221}}}, "ground_state": {"method": "r²SCAN+rVV10", "program": "dft", "energy_above_hull_meV_per_atom": 3, "magnetic_order": "none"}, "notes_on_the_results": {"notes": ["At Se and S, a coarser mesh of k-points may change the gradient by up to a quarter, or by 0.04 × 10²¹ V/m² where it is small."]}, "run_times": {"this_property": ["r²SCAN+rVV10 single point with electric field gradients, 2 runs (6 atoms): 6 s (1,125 k-points) and 12 s (2,888 k-points) on 16 vCPUs (AMD EPYC)."]}}